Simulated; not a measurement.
{"formula": "Cu2AsSe2S", "space_group": "Cmc2_1", "property": "band gap", "method": {"name": "HSE06, without phonons or spin–orbit coupling", "program": "dft", "known_error": "In our tests HSE06 closed several narrow gaps, of up to 0.3 eV, and an optical one of 0.75 eV. A zero can also be false where the real crystal has a lower symmetry."}, "notes": ["The calculation keeps the crystal's symmetry, so it could miss a gap that needs orbitals or charges to order, or atoms to pair."], "structure": {"cell": {"a": 11.201, "b": 7.502, "c": 6.293}, "sites": [["Cu", "8b", 0.1687, 0.1563, 0], ["As", "4a", 0, 0.31, 0.4935], ["Se", "8b", 0.1751, 0.148, 0.6234], ["S", "4a", 0, 0.2574, 0.1452]], "relaxed_in": "r²SCAN", "starting_structure": "a calculated one from the Alexandria database"}, "values": {"band_gap_eV": 0.0}, "ground_state": {"method": "r²SCAN", "program": "dft", "energy_above_hull_meV_per_atom": 51, "band_gap_eV": 0.0, "magnetic_order": "none"}, "run_times": {"this_property": ["HSE06 single point with band energies (12 atoms, 64 k-points, bands at 5 k-points): 3.3 min on 16 vCPUs (AMD EPYC).", "HSE06 single point (12 atoms, 64 k-points): 88 s on 16 vCPUs (AMD EPYC).", "Together these used 76 vCPU-minutes."]}}